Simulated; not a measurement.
{"formula": "TiRh6Al", "space_group": "P4/mmm", "property": "plasma frequency and Fermi velocity", "method": {"name": "r²SCAN", "program": "The DFT code and BoltzTraP2 26.3.1", "known_error": "In our tests on 28 metals, its plasma frequencies missed the measured ones by 13% in the median and were mostly too high, most of all in the magnets Fe and FeSn, at 1.7 and 2.6 times the measured."}, "notes": ["BoltzTraP2 interpolated the bands from 1125 irreducible k-points. The sums over the Fermi surface are at 300 K, without spin–orbit coupling. The plasma frequency is Drude's, unscreened. All electrons are taken to have one mean free path λ, which isn't calculated. Correlations that make electrons heavier are left out."], "structure": {"cell": {"a": 5.388, "c": 3.805}, "sites": [["Ti", "1a", 0, 0, 0], ["Rh", "2f", 0, 0.5, 0], ["Rh", "4k", 0.2522, 0.2522, 0.5], ["Al", "1c", 0.5, 0.5, 0]], "relaxed_in": "r²SCAN", "starting_structure": "a calculated one from the Alexandria database"}, "values": {"plasma_frequency_eV": 4.35, "rms_fermi_velocity_1e5_m_per_s": 3.43, "resistivity_times_mean_free_path_1e-16_ohm_m2": 10.0, "lowest_plasma_frequency_eV": 4.24, "highest_plasma_frequency_eV": 4.55, "resistivity_times_mean_free_path_along_best_axis_1e-16_ohm_m2": 9.14, "resistivity_times_mean_free_path_along_worst_axis_1e-16_ohm_m2": 10.6}, "ground_state": {"method": "r²SCAN", "program": "dft", "energy_above_hull_meV_per_atom": 42, "magnetic_order": "none"}, "notes_on_the_results": {"notes": ["The plasma frequency is 4.24 eV in the ab plane and 4.55 along c, with a root mean square of 4.35. On their own k-mesh, these sums have 0.85 states per eV and atom at the Fermi level.", "The resistivity times λ is 10.6 × 10⁻¹⁶ Ω m² in the ab plane and 9.14 along c, with a harmonic mean of 10.0."]}, "run_times": {"this_property": ["r²SCAN single point with band energies, 2 runs (8 atoms, 384 k-points): 15 s (bands at 80 k-points) and 17 s (bands at 180 k-points) on 4 vCPUs (AMD EPYC).", "r²SCAN single point with band energies, 5 runs (8 atoms, 384 k-points): from 9 s (bands at 441 k-points) to 19 s (bands at 1,125 k-points) on 16 vCPUs (AMD EPYC), summing to 60 s.", "BoltzTraP2, band interpolation and Boltzmann transport, 4 runs (8 atoms, 9 bands): from 4 s (80 irreducible k-points) to 13 s (1,125 irreducible k-points) on 4 vCPUs (AMD EPYC), summing to 29 s.", "Together these used 20 vCPU-minutes."]}}